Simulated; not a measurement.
{"formula": "BaSiAs3", "space_group": "P1", "property": "plasma frequency and Fermi velocity", "method": {"name": "r²SCAN+rVV10", "program": "The DFT code and BoltzTraP2 26.3.1", "known_error": "In our tests on 28 metals, its plasma frequencies missed the measured ones by 13% in the median and were mostly too high, most of all in the magnets Fe and FeSn, at 1.7 and 2.6 times the measured."}, "notes": ["BoltzTraP2 interpolated the bands from 1080 irreducible k-points. The sums over the Fermi surface are at 300 K, without spin–orbit coupling. The plasma frequency is Drude's, unscreened. All electrons are taken to have one mean free path λ, which isn't calculated. Correlations that make electrons heavier are left out."], "caution": "Some of these results are doubtful; see the notes after them.", "values": {"plasma_frequency_eV": 2.98, "rms_fermi_velocity_1e5_m_per_s": 7.31, "resistivity_times_mean_free_path_1e-16_ohm_m2": 40.4, "lowest_plasma_frequency_eV": 0.36, "highest_plasma_frequency_eV": 5.13, "resistivity_times_mean_free_path_along_best_axis_1e-16_ohm_m2": 13.7, "resistivity_times_mean_free_path_along_worst_axis_1e-16_ohm_m2": null}, "structure": {"cell": {"a": 6.516, "b": 6.737, "c": 7.071, "alpha": 82.54, "beta": 64.52, "gamma": 78.77}, "sites": [["Ba", "1a", 0, 0, 0], ["Ba", "1a", 0.2653, 0.3905, 0.3919], ["Si", "1a", 0.5623, 0.2875, 0.8038], ["Si", "1a", 0.6435, 0.7867, 0.7746], ["As", "1a", 0.2172, 0.5178, 0.8771], ["As", "1a", 0.4182, 0.7632, 0.5869], ["As", "1a", 0.4776, 0.0112, 0.0455], ["As", "1a", 0.7395, 0.4763, 0.9341], ["As", "1a", 0.782, 0.2214, 0.4474], ["As", "1a", 0.9717, 0.8887, 0.5025]], "relaxed_in": "r²SCAN+rVV10", "starting_structure": "a calculated one from the Alexandria database"}, "ground_state": {"method": "r²SCAN+rVV10", "program": "dft", "energy_above_hull_meV_per_atom": 101, "magnetic_order": "none"}, "notes_on_the_results": {"notes": ["The plasma frequency is 5.13 eV along a, 0.54 at 19° from the normal to the ab plane and 0.36 at 22° from the normal to the ac plane, with a root mean square of 2.98. On their own k-mesh, these sums have 0.18 states per eV and atom at the Fermi level.", "The resistivity times λ is 13.7 × 10⁻¹⁶ Ω m² along a, 1200 at 20° from the normal to the ab plane and 2700 at 23° from b, with a harmonic mean of 40.4. A product of over 999 isn't given as a value, since it is only rough, and the k-mesh's noise can make it far too low.", "Its free electrons move almost only along one direction. Such a metal often opens a gap by a Peierls distortion, which needs a larger cell or less symmetry than the relaxation allows."]}, "run_times": {"this_property": ["r²SCAN+rVV10 single point with band energies, 5 runs (10 atoms, 180 k-points): from 23 s (bands at 158 k-points) to 54 s (bands at 1,080 k-points) on 16 vCPUs (AMD EPYC), summing to 2.8 min.", "BoltzTraP2, band interpolation and Boltzmann transport, 3 runs (10 atoms, 3 bands): from 2 s (158 irreducible k-points) to 5 s (1,080 irreducible k-points) on 4 vCPUs (AMD EPYC), summing to 9 s.", "Together these used 46 vCPU-minutes."]}}